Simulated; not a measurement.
{"formula": "FePtAl2", "space_group": "P4/mmm", "property": "magnetic ordering temperature, exchange couplings and magnons", "method": {"name": "r²SCAN linear response, with a classical Monte Carlo", "program": "The DFT code and UppASD 6.0.2"}, "notes": ["The spins are turned slightly, with all the electrons free to relax, and the energy is mapped on E = −Σ J e·e over pairs of unit vectors, so a positive J favours parallel spins.", "The Curie–Weiss temperature is much rougher than an ordering temperature, and can have the wrong sign where couplings compete.", "A coupling's neighbours are the number of such pairs that an atom of its first site has, on average.", "The values leave out spin–orbit coupling.", "The remaining notes are on the crystal's structure and ground state.", "r²SCAN puts the magnetic metals Cr, Fe and Co too low in energy beside many of their compounds, so one that has been made can seem unstable, most of all where that element is among its competing phases.", "r²SCAN can give a metal moments that are too large, or that the real one lacks, and can choose the wrong order."], "caution": "Some of these results are doubtful; see the notes after them.", "values": {"curie_temperature_K": 423, "mean_field_temperature_K": 562, "curie_weiss_temperature_K": 562, "model_keeps_the_order": true, "magnon_bandwidth_meV": 269, "spin_wave_stiffness_meV_Å2": 328, "exchange_stiffness_pJ_per_m": 4.9, "mean_spins_with_what_they_induce_μB": {"Fe": 2.04}, "chief_couplings": [{"pair": "Fe–Fe", "distance_Å": 3.39, "neighbours": 2, "J_meV": 25.4}, {"pair": "Fe–Fe", "distance_Å": 3.99, "neighbours": 4, "J_meV": 6.4}, {"pair": "Fe–Fe", "distance_Å": 5.24, "neighbours": 8, "J_meV": 6.0}, {"pair": "Fe–Fe", "distance_Å": 5.65, "neighbours": 4, "J_meV": 13.5}, {"pair": "Fe–Fe", "distance_Å": 6.59, "neighbours": 8, "J_meV": -3.9}, {"pair": "Fe–Fe", "distance_Å": 8.83, "neighbours": 8, "J_meV": 1.1}, {"pair": "Fe–Fe", "distance_Å": 11.3, "neighbours": 4, "J_meV": 2.3}]}, "structure": {"cell": {"a": 3.994, "c": 3.394}, "sites": [["Fe", "1a", 0, 0, 0], ["Pt", "1c", 0.5, 0.5, 0], ["Al", "2e", 0, 0.5, 0.5]], "relaxed_in": "r²SCAN", "starting_structure": "a calculated one from the Alexandria database"}, "ground_state": {"method": "r²SCAN", "program": "dft", "energy_above_hull_meV_per_atom": 99, "magnetic_order": "ferromagnetic"}, "notes_on_the_results": {"notes": ["In this calculation it is a metal.", "All of one atom's couplings add up to: Fe +145 meV. The model fades them out between 12 and 24 Å, and each sum is of the faded ones, though the chief couplings are given whole.", "In the model this order is stable against every small turn, so no spiral, canting or other order lies lower.", "Couplings that oppose this order cancel 36% of those that favour it. The Monte Carlo's figure is sensitive to errors in that share.", "The magnons are from linear spin-wave theory without anisotropy. The higher magnons would be broadened by the electrons' spin flips.", "The response is on a k-mesh of 2,000 points, with a smearing of 0.1 eV.", "A metal's distant couplings converge slowly. In our test on 142 metals of up to 16 atoms, by the force theorem, a k-mesh 1.5 times as fine, with the couplings faded out by 36 Å, changed the mean-field temperature by a median 1%. It changed those stiffnesses and magnon speeds that we would give as values by a median 3%, and one in ten by over 14%, and it reversed the order's stability against small turns in 9 of the metals.", "The remaining notes are on the crystal's structure and ground state.", "Another structure of this formula, one built by analogy with a form of RuPtAl₂, in space group Fm-3m, lies 24 meV per atom below the crystal."]}, "run_times": {"this_property": ["r²SCAN single point (4 atoms, 250 k-points, spin-polarised, light settings): 6 s on 4 vCPUs (AMD EPYC).", "r²SCAN single point with exchange couplings (4 atoms, 2,000 k-points, spin-polarised): 9.6 min on 4 vCPUs (Intel Xeon).", "UppASD, classical Heisenberg Monte Carlo temperature scan with the model's ground state and spin waves (1 spin and 531 couplings per cell, supercells of some thousands of spins): 3.5 min on 4 vCPUs (AMD EPYC).", "Together these used 53 vCPU-minutes."]}}